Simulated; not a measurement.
{"material": "amorphous SiO₂/largely crystalline HfO₂ with an oxide layer of 50% Gd and 50% Sm", "family": "dipole layers between amorphous silica and largely crystalline hafnia", "design": {"dopant": "Sm", "codopant": "Gd", "share": 50}, "added_cations_1e14_per_cm2": {"Gd": 3.63, "Sm": 3.63}, "method": "Learned potentials made this structure. NEP89 quenched the two films, and PET-MAD relaxed them, and then, with every mass set to 25 u, melted the middle of the stack at 5000 K, held it at 3200 K for 4.5 ps, cooled it to 1400 K in 9 ps and then to 100 K, and relaxed it. r²SCAN in VASP at 420 eV (PAW, Γ point, dipole correction) then relaxed it for up to 12 steps, towards 0.12 eV/Å. Atoms tagged 0 stayed where the potentials put them, and those tagged 2 moved as one body. A threshold shift is the vacuum step of a blank, which is the same stack with a layer of HfO₂, less this stack's. The learned potential is poor for open 4f shells, so it melted Y in place of Gd, and only the DFT relaxation tells the two apart. There Gd is trivalent, with its 4f electrons held in the core, so their levels are left out of the gap. The learned potential is poor for open 4f shells, so it melted Y in place of Sm, and only the DFT relaxation tells the two apart. There Sm is trivalent, with its 4f electrons held in the core, so their levels are left out of the gap. Our DFT code has no PAW file of Eu, Gd or Yb with 4f in the core, so VASP calculated these cells. The undoped ones are our DFT code's.", "check_against_measurements": "This method missed its check: for six elements, differences between mean shifts were 0.32 V off, where 0.25 was allowed and predicting no change gives 0.44. That supports a large change's direction, and not its size. The other quantities are unchecked. Measured with Gd alone, in other stacks: about −0.35 V from a cap of unknown dose, though +0.11 V without the gate's silicon overlayer (Caraveo-Frescas et al., Applied Physics Letters, 2012). No measured shift was compared for Sm.", "limits": "There is no silicon channel, gate metal or fixed charge, and the layer was put at the interface by hand. The potentials have no explicit long-range electrostatics. PET-MAD's energies favour large dipoles more than r²SCAN's do, so it probably exaggerates differences between layers. The slab's free faces can set its gap. The melt's height is fixed by an assumed volume for each oxide, which the added thickness mostly repeats.", "note": "This is one small glass. Its step scatters from glass to glass by 0.6 to 1.2 V, depending on the layer, so only the mean of many is a prediction. A state's shares are of its weight inside VASP's PAW spheres, and another division would give other shares.", "caution": "Some of these results are doubtful; see the notes after them.", "zero_of_the_shifts": "The blank only adds HfO₂ to HfO₂, which should shift nothing, yet its vacuum step lies 0.26 ± 0.05 V from that of the stack with no layer, for an unknown cause. So the zero of these shifts is unsure by about that much, and those from the blank were mostly more negative than the measured ones.", "threshold_shift_of_all_cells_V": {"mean": -0.564, "standard_error": 0.083, "cells": 127, "mean_from_the_stack_with_no_layer": -0.296}, "r2SCAN": {"vacuum_step_hafnia_less_silica_eV": 0.08, "slab_gap_eV": 3.926, "highest_filled_state_shares": {"O": 0.94, "Si": 0.0, "Hf": 0.06, "Gd": 0.0, "Sm": 0.0}, "lowest_empty_state_shares": {"O": 0.44, "Si": 0.19, "Hf": 0.05, "Gd": 0.28, "Sm": 0.05}, "threshold_shift_V": -1.703, "largest_force_left_eV_per_angstrom": 0.091, "dopants": {"Gd": {"effective_coordination_number": 4.31, "oxygen_bond_angstrom": 2.238, "share_of_its_oxygens_on_Si": 0.38, "share_of_its_oxygens_on_Hf": 0.62}, "Sm": {"effective_coordination_number": 5.45, "oxygen_bond_angstrom": 2.319, "share_of_its_oxygens_on_Si": 0.09, "share_of_its_oxygens_on_Hf": 0.87}}, "Si_O_Si_bridges": 44, "oxygens_on_one_Si": 8, "O_O_bonds": 0}, "structure_from_the_learned_potentials": {"cell_angstrom": [10.5, 10.5, 29.0], "elements": "O Si O Si O O O Si Si Si Si O O O O O O O Si O O O O O O O O Si Si O O O Si Si Si Si O O O O O Si O Si Si O O Si O O O Si Si Si O O Si O O O O O O O O O O Si Si O O Si O O O O Hf O Hf O Hf O O O O O O O Hf O O O O Hf O Hf Hf Hf Hf Hf O O O O O O O O Hf Hf O O O O O O O O Hf Hf O O Hf O Hf O O Hf O Hf O Hf O O Hf O Hf O Hf Hf O Hf O O O O O O O O O O Gd O Gd Sm Sm O O Sm Gd O Sm Gd", "tags": "11100011011101111000110011011101001011001111000111100000000100000100000112211211111112122112122122112222121111211122211212222222211211212212112211111111111111111111", "positions_angstrom": [[10.375, 2.848, 10.658], [1.283, 2.85, 14.929], [6.686, 2.237, 9.936], [8.991, 2.382, 6.239], [5.299, 9.043, 7.138], [9.316, 6.219, 5.153], [3.494, 8.652, 13.466], [10.416, 1.232, 10.467], [4.609, 7.704, 7.721], [0.963, 5.308, 13.238], [5.422, 2.237, 11.016], [2.946, 7.445, 11.096], [9.418, 9.768, 7.5], [9.016, 8.324, 12.352], [7.115, 5.442, 9.761], [2.158, 6.472, 13.333], [3.983, 5.416, 9.545], [3.86, 3.095, 8.026], [1.38, 1.75, 6.598], [6.755, 5.609, 5.146], [1.869, 4.141, 13.968], [4.756, 7.83, 9.315], [10.026, 8.776, 5.152], [5.055, 3.831, 5.887], [5.375, 3.868, 11.346], [9.088, 0.977, 9.519], [8.08, 2.36, 7.593], [4.219, 6.78, 10.391], [0.377, 4.358, 10.245], [7.388, 5.13, 12.45], [10.437, 7.407, 7.351], [3.897, 1.899, 10.39], [5.292, 5.45, 5.819], [2.692, 6.386, 6.17], [2.813, 1.139, 9.367], [8.342, 5.941, 8.779], [5.304, 6.36, 11.529], [9.73, 5.3, 9.51], [0.071, 2.704, 6.511], [8.96, 0.892, 5.534], [1.772, 4.128, 9.423], [2.411, 7.911, 12.56], [0.76, 5.09, 11.644], [10.136, 9.002, 11.446], [9.948, 10.167, 6.002], [8.339, 5.241, 7.338], [8.464, 3.611, 5.32], [7.647, 1.459, 8.88], [10.002, 0.159, 11.689], [1.038, 8.729, 12.295], [1.505, 0.728, 10.326], [4.161, 2.634, 6.504], [5.199, 0.071, 7.653], [8.218, 5.172, 5.719], [0.951, 0.298, 6.0], [2.693, 2.35, 5.832], [10.4, 7.28, 5.72], [2.547, 5.174, 7.263], [3.906, 0.121, 8.631], [10.232, 8.674, 9.845], [8.208, 7.57, 8.62], [5.4, 6.366, 7.186], [3.919, 6.022, 5.136], [6.625, 0.3, 8.361], [1.715, 1.569, 8.161], [2.291, 2.6, 16.196], [4.995, 1.237, 6.527], [9.597, 8.398, 8.35], [3.162, 4.442, 8.591], [3.12, 7.67, 7.064], [1.366, 6.71, 5.318], [6.415, 5.127, 11.199], [5.617, 6.237, 20.262], [1.809, 9.738, 23.86], [1.81, 6.24, 23.864], [2.943, 2.652, 19.82], [6.798, 2.854, 18.275], [1.808, 2.737, 23.86], [4.621, 8.486, 15.117], [0.159, 6.244, 20.271], [4.226, 1.066, 19.603], [1.043, 1.662, 13.911], [4.802, 1.805, 17.844], [3.241, 6.399, 19.328], [2.858, 4.328, 17.998], [4.214, 4.49, 21.851], [5.235, 9.606, 20.13], [9.464, 4.496, 21.849], [2.96, 7.988, 23.436], [6.441, 7.991, 17.652], [0.397, 9.648, 20.249], [9.468, 7.988, 21.851], [1.025, 9.738, 15.668], [2.957, 0.988, 23.433], [6.735, 0.99, 22.047], [9.82, 8.019, 19.592], [0.374, 9.738, 22.331], [5.625, 6.24, 22.335], [9.253, 4.684, 19.654], [6.623, 7.96, 19.655], [9.461, 0.994, 21.848], [1.489, 4.49, 22.046], [9.501, 9.742, 23.799], [9.499, 2.742, 23.8], [4.526, 3.127, 14.482], [9.502, 6.24, 23.806], [6.38, 3.013, 16.188], [0.104, 4.454, 18.157], [1.076, 9.818, 17.572], [1.361, 2.892, 18.545], [6.739, 4.491, 22.045], [10.086, 5.645, 13.948], [0.919, 6.126, 16.297], [7.577, 1.003, 18.07], [4.211, 0.989, 21.85], [7.062, 6.239, 23.863], [4.252, 9.741, 23.808], [5.693, 10.092, 15.423], [4.253, 3.339, 16.519], [8.206, 0.99, 23.432], [0.217, 2.878, 20.197], [4.252, 6.237, 23.804], [8.211, 7.989, 23.435], [1.494, 7.989, 22.044], [2.957, 4.487, 23.434], [7.058, 2.742, 23.861], [6.742, 7.988, 22.046], [5.621, 2.741, 22.334], [7.06, 9.738, 23.861], [4.162, 4.58, 19.695], [5.821, 6.946, 14.616], [5.622, 9.738, 22.335], [1.336, 7.923, 18.411], [8.12, 9.258, 19.875], [0.372, 2.74, 22.331], [8.321, 0.354, 14.955], [8.209, 4.49, 23.434], [1.486, 0.989, 22.044], [2.519, 6.373, 17.362], [0.374, 6.241, 22.335], [5.517, 2.756, 20.151], [9.785, 5.053, 16.308], [4.216, 7.995, 21.853], [4.248, 2.739, 23.803], [3.523, 7.967, 16.628], [5.818, 1.443, 12.337], [0.405, 1.193, 18.054], [8.113, 4.544, 17.689], [10.353, 3.341, 15.526], [5.398, 4.473, 18.109], [4.058, 5.365, 15.949], [8.256, 6.612, 19.446], [8.16, 6.718, 13.607], [8.194, 2.964, 19.747], [7.682, 9.816, 16.822], [2.85, 8.419, 20.018], [10.309, 0.019, 14.139], [2.817, 10.313, 18.827], [9.627, 9.207, 17.8], [9.228, 0.904, 19.612], [4.213, 5.072, 13.831], [8.323, 6.367, 15.726], [6.486, 5.951, 16.787], [6.327, 1.515, 14.47]]}, "structure_after_r2SCAN": {"cell_angstrom": [10.5, 10.5, 29.0], "elements": "O Si O Si O O O Si Si Si Si O O O O O O O Si O O O O O O O O Si Si O O O Si Si Si Si O O O O O Si O Si Si O O Si O O O Si Si Si O O Si O O O O O O O O O O Si Si O O Si O O O O Hf O Hf O Hf O O O O O O O Hf O O O O Hf O Hf Hf Hf Hf Hf O O O O O O O O Hf Hf O O O O O O O O Hf Hf O O Hf O Hf O O Hf O Hf O Hf O O Hf O Hf O Hf Hf O Hf O O O O O O O O O O Gd O Gd Sm Sm O O Sm Gd O Sm Gd", "tags": "11100011011101111000110011011101001011001111000111100000000100000100000112211211111112122112122122112222121111211122211212222222211211212212112211111111111111111111", "positions_angstrom": [[10.372, 2.874, 10.625], [1.188, 2.896, 14.798], [6.661, 2.281, 9.88], [8.991, 2.382, 6.239], [5.299, 9.043, 7.138], [9.316, 6.219, 5.153], [3.481, 8.72, 13.296], [10.414, 1.262, 10.445], [4.609, 7.704, 7.721], [0.872, 5.384, 13.192], [5.405, 2.252, 10.971], [2.906, 7.384, 11.036], [9.418, 9.768, 7.5], [8.977, 8.371, 12.248], [7.105, 5.433, 9.73], [2.056, 6.55, 13.3], [4.01, 5.425, 9.502], [3.86, 3.095, 8.026], [1.38, 1.75, 6.598], [6.755, 5.609, 5.146], [1.787, 4.196, 13.865], [4.761, 7.849, 9.309], [10.026, 8.776, 5.152], [5.055, 3.831, 5.887], [5.336, 3.882, 11.294], [9.082, 1.004, 9.494], [8.08, 2.36, 7.593], [4.221, 6.78, 10.367], [0.373, 4.384, 10.226], [7.377, 5.096, 12.418], [10.437, 7.407, 7.351], [3.876, 1.927, 10.362], [5.292, 5.45, 5.819], [2.692, 6.386, 6.17], [2.809, 1.136, 9.368], [8.342, 5.941, 8.779], [5.314, 6.367, 11.493], [9.731, 5.314, 9.476], [0.071, 2.704, 6.511], [8.96, 0.892, 5.534], [1.774, 4.143, 9.417], [2.376, 7.932, 12.477], [0.738, 5.158, 11.59], [10.121, 9.038, 11.382], [9.948, 10.167, 6.002], [8.339, 5.241, 7.338], [8.464, 3.611, 5.32], [7.639, 1.468, 8.875], [9.977, 0.182, 11.623], [1.021, 8.763, 12.2], [1.499, 0.741, 10.313], [4.161, 2.634, 6.504], [5.199, 0.071, 7.653], [8.218, 5.172, 5.719], [0.951, 0.298, 6.0], [2.693, 2.35, 5.832], [10.4, 7.28, 5.72], [2.547, 5.174, 7.263], [3.906, 0.121, 8.631], [10.272, 8.685, 9.798], [8.208, 7.57, 8.62], [5.4, 6.366, 7.186], [3.919, 6.022, 5.136], [6.625, 0.3, 8.361], [1.715, 1.569, 8.161], [2.196, 2.661, 16.061], [4.995, 1.237, 6.527], [9.597, 8.398, 8.35], [3.162, 4.442, 8.591], [3.12, 7.67, 7.064], [1.366, 6.71, 5.318], [6.409, 5.115, 11.172], [5.565, 6.337, 20.07], [1.775, 9.834, 23.665], [1.776, 6.336, 23.669], [2.9, 2.735, 19.618], [6.755, 2.976, 18.101], [1.773, 2.833, 23.665], [4.559, 8.582, 14.972], [0.122, 6.342, 20.075], [4.207, 1.163, 19.427], [0.962, 1.729, 13.746], [4.758, 1.872, 17.654], [3.167, 6.41, 19.139], [2.801, 4.392, 17.794], [4.18, 4.586, 21.655], [5.225, 9.726, 19.96], [9.43, 4.591, 21.654], [2.926, 8.084, 23.24], [6.317, 8.107, 17.566], [0.408, 9.694, 20.041], [9.433, 8.083, 21.656], [1.266, 9.822, 15.554], [2.922, 1.084, 23.238], [6.701, 1.086, 21.852], [9.789, 8.104, 19.38], [0.34, 9.834, 22.136], [5.591, 6.335, 22.14], [9.231, 4.78, 19.471], [6.59, 8.036, 19.522], [9.426, 1.09, 21.653], [1.455, 4.586, 21.851], [9.466, 9.838, 23.604], [9.464, 2.838, 23.605], [4.395, 3.078, 14.347], [9.468, 6.335, 23.611], [6.301, 3.191, 16.01], [0.062, 4.552, 17.958], [1.107, 9.921, 17.44], [1.321, 2.995, 18.346], [6.705, 4.587, 21.849], [9.959, 5.678, 13.84], [0.899, 6.136, 16.064], [7.496, 1.145, 17.836], [4.176, 1.085, 21.655], [7.027, 6.335, 23.668], [4.217, 9.836, 23.613], [5.613, 10.165, 15.319], [4.175, 3.376, 16.369], [8.172, 1.086, 23.237], [0.178, 3.002, 19.995], [4.217, 6.333, 23.608], [8.176, 8.085, 23.239], [1.46, 8.085, 21.849], [2.922, 4.583, 23.239], [7.024, 2.837, 23.666], [6.707, 8.084, 21.851], [5.587, 2.837, 22.139], [7.026, 9.834, 23.666], [4.075, 4.628, 19.531], [5.798, 7.101, 14.466], [5.588, 9.834, 22.14], [1.296, 7.972, 18.157], [8.096, 9.332, 19.616], [0.337, 2.836, 22.136], [8.268, 0.334, 14.857], [8.174, 4.586, 23.239], [1.451, 1.085, 21.848], [2.455, 6.419, 17.184], [0.339, 6.336, 22.139], [5.466, 2.826, 19.97], [9.722, 5.139, 16.132], [4.182, 8.091, 21.658], [4.214, 2.835, 23.608], [3.57, 7.928, 16.488], [5.825, 1.43, 12.252], [0.41, 1.295, 17.84], [8.08, 4.607, 17.495], [10.251, 3.395, 15.373], [5.308, 4.509, 17.97], [4.012, 5.374, 15.751], [8.224, 6.699, 19.229], [8.007, 6.844, 13.526], [8.12, 3.11, 19.578], [7.611, 9.821, 16.74], [2.835, 8.496, 19.836], [10.31, -0.031, 14.093], [2.807, 10.434, 18.612], [9.644, 9.326, 17.591], [9.195, 1.01, 19.395], [4.104, 5.015, 13.65], [8.324, 6.568, 15.647], [6.373, 6.05, 16.654], [6.326, 1.557, 14.406]]}, "notes_on_the_results": {"known_limit": "Where our DFT code holds a lanthanide's 4f shell in the core, it uses pslibrary's PAW files with an added f projector. That projector was set by agreement with VASP, so a repeat in VASP isn't wholly independent. "}, "run_times": ["melt and quench of 2 cells with the learned potential PET-MAD, 64 runs (164 atoms): 3,923 to 6,856 s each on 4 vCPUs (AMD EPYC).", "r²SCAN relaxation in VASP, 127 runs (164 atoms): 1,276 to 7,498 s each on 16 vCPUs (AMD EPYC, Intel Xeon).", "HSE06 single point in VASP, 4 runs (164 atoms): 1,474 to 2,266 s each on 16 vCPUs (AMD EPYC)."]}